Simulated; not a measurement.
{"material": "amorphous Al₀.₈Si₀.₂O₁.₆ on Si₃Ge", "family": "amorphous insulators on silicon, germanium and other cubic channels", "design": {"channel": "Si3Ge", "host": "Al", "guest": "Si", "share": 0.2, "nitrogen": 0}, "what": "one periodic stack of amorphous Al₀.₈Si₀.₂O₁.₆ and Si₃Ge(001), with two interfaces", "formula": "Al44Ge24O104Si75", "method": "A stack is periodic, with two abrupt interfaces on Si₃Ge(001), and has no native oxide, interlayer, hydrogen or fixed charge. The insulator has just enough extra anions to take the electrons of the faces' cut bonds. The channel is an unstrained, ordered cell of eight atoms, and not a random alloy. The insulator was melted and quenched between the faces by the learned potential PET-MAD, with every mass set to 25 u, under restraints that keep the channel whole, its back bonds free of anions, the anions apart and the film unpolarised. Then r²SCAN relaxed it for up to about eight steps at one k-point, with the channel's inner planes held, and lined up the two sides by the potentials at their atoms. The insulator's edges are medians over 6 cells of the glass alone, which PET-MAD quenched and r²SCAN relaxed. They are from PBE0 with 1/ε∞ of exact exchange, in one snapshot of PET-MAD's zero-point and 300 K vibrations. The channel's edges are HSE06's at r²SCAN's lattice, with the valence edge raised as spin–orbit coupling raises r²SCAN's. The code is our DFT code, but for the channel's lattice and spin–orbit shift and the glass's ε∞, which are VASP's.", "check_against_measurements": {"summary": "This method failed its check, against internal photoemission from one group on 12 channels and photoemission from seven groups on silicon. Between channels, a change in the insulator's conduction edge over the channel's valence edge was 0.68 eV off (root mean square), where 0.5 was allowed and predicting no change gives 0.70. A change of insulator was 0.69 eV off for electrons, against 0.64, and 0.87 for holes, against 0.92. Without silica, both were about twice as far off as predicting no change. Against internal photoemission, the conduction edges of insulators other than silica lay 0.5 eV too low on silicon, on average, and 0.5 eV too high on germanium. Barriers for holes were 0.7 eV too high on average, and Al₂O₃'s and HfO₂'s on silicon 0.9 to 2.3 eV too high. Nine of the alloy channels weren't compared, SiGe among them. The channel's gap, which the barrier for electrons subtracts, is unchecked, as are the density, the permittivity and the bonds.", "properties": {}}, "caveats": ["The potential feels no long-range field, and it sets where the ions near the interface end up, and so the interface's dipole. Melting eight pairs again in r²SCAN moved their mean barriers by up to 0.7 eV, and the standard errors leave that out.", "A stack has a gap if r²SCAN gives it over 0.3 eV at its one k-point. The others are averaged in, and the mean is unsound if they are the majority.", "By our own rule, a cell is partly crystallised if its cations' strongest Bragg peak is over half a perfect crystal's. Glassy ones have 0.15 to 0.4 of it, and some lie between.", "The hybrid's gaps of these glasses can miss those of real films by about 2 eV either way. Silica's is 9.9 eV against a measured 8.9 (Afanas'ev and Stesmans, 2000)."], "against_photoemission": "This very pair wasn't compared. In the check's Al₂O₃ on Si, the insulator's conduction edge over the channel's valence edge is 1.37 eV below the median of 4 series of measurements (whose values span 0.6 eV), and the barrier for holes is 1.87 eV above the median of 6 series of measurements (whose values span 1.0 eV). This design may miss by another amount.", "this_stack": {"electron_barrier_ev": null, "hole_barrier_ev": null, "r2scan_gap_at_one_k_point_ev": 0.305}, "mean_of_all_stacks": {"electron_barrier_ev": null, "hole_barrier_ev": null, "percent_with_a_gap": 100.0}, "partly_crystallised": false, "strongest_bragg_peak_of_the_cations": 0.194, "mean_atom_of_the_channel_faces": {"bonds_to_insulator_anions": 2.0, "bonds_to_insulator_cations": 0.0, "bonds_along_the_face": 0.0, "share_with_under_four_bonds": 0.062}, "largest_force_left_ev_angstrom": 0.038, "quench_ps": 13.8, "structure_from_learned_potential": {"lattice_angstrom": [[10.99, 0.0, 0.0], [0.0, 10.99, 0.0], [0.0, 0.0, 31.935]], "sites_fractional": [["Si", 0.0157, 0.0229, 0.4285], ["Si", 0.2315, 0.2176, 0.4304], ["Si", 0.9673, 0.4718, 0.4316], ["Si", 0.2863, 0.7686, 0.4355], ["Si", 0.4696, 0.9961, 0.4341], ["Si", 0.7723, 0.2561, 0.4329], ["Si", 0.5042, 0.5195, 0.4344], ["Si", 0.7213, 0.7085, 0.427], ["Ge", 0.1221, 0.3706, 0.3912], ["Si", 0.3707, 0.1217, 0.3854], ["Ge", 0.1221, 0.8617, 0.3933], ["Si", 0.3773, 0.6293, 0.3882], ["Ge", 0.6139, 0.3634, 0.3944], ["Si", 0.8772, 0.1281, 0.3856], ["Ge", 0.6187, 0.8756, 0.3929], ["Si", 0.8691, 0.6121, 0.3857], ["Si", 0.0018, 0.2514, 0.3436], ["Ge", 0.2437, 0.992, 0.3447], ["Si", 0.9963, 0.7445, 0.346], ["Ge", 0.2484, 0.4999, 0.3464], ["Si", 0.4967, 0.2479, 0.3452], ["Ge", 0.7476, 0.9973, 0.3458], ["Si", 0.5012, 0.7522, 0.3448], ["Ge", 0.74, 0.4888, 0.3445], ["Si", 0.1236, 0.1264, 0.3011], ["Si", 0.3764, 0.3736, 0.3011], ["Si", 0.1236, 0.6264, 0.3011], ["Si", 0.3764, 0.8736, 0.3011], ["Si", 0.6236, 0.1264, 0.3011], ["Si", 0.8764, 0.3736, 0.3011], ["Si", 0.6236, 0.6264, 0.3011], ["Si", 0.8764, 0.8736, 0.3011], ["Si", 0.9986, 0.0014, 0.2591], ["Si", 0.2514, 0.2486, 0.2591], ["Si", 0.9986, 0.5014, 0.2591], ["Si", 0.2514, 0.7486, 0.2591], ["Si", 0.4986, 0.0014, 0.2591], ["Si", 0.7514, 0.2486, 0.2591], ["Si", 0.4986, 0.5014, 0.2591], ["Si", 0.7514, 0.7486, 0.2591], ["Ge", 0.1236, 0.3736, 0.216], ["Si", 0.3764, 0.1264, 0.216], ["Ge", 0.1236, 0.8736, 0.216], ["Si", 0.3764, 0.6264, 0.216], ["Ge", 0.6236, 0.3736, 0.216], ["Si", 0.8764, 0.1264, 0.216], ["Ge", 0.6236, 0.8736, 0.216], ["Si", 0.8764, 0.6264, 0.216], ["Si", 0.9986, 0.2486, 0.1721], ["Ge", 0.2514, 0.0014, 0.1721], ["Si", 0.9986, 0.7486, 0.1721], ["Ge", 0.2514, 0.5014, 0.1721], ["Si", 0.4986, 0.2486, 0.1721], ["Ge", 0.7514, 0.0014, 0.1721], ["Si", 0.4986, 0.7486, 0.1721], ["Ge", 0.7514, 0.5014, 0.1721], ["Si", 0.1236, 0.1264, 0.1291], ["Si", 0.3764, 0.3736, 0.1291], ["Si", 0.1236, 0.6264, 0.1291], ["Si", 0.3764, 0.8736, 0.1291], ["Si", 0.6236, 0.1264, 0.1291], ["Si", 0.8764, 0.3736, 0.1291], ["Si", 0.6236, 0.6264, 0.1291], ["Si", 0.8764, 0.8736, 0.1291], ["Si", 0.9925, 0.0057, 0.0859], ["Si", 0.258, 0.2502, 0.0842], ["Si", 0.0005, 0.4988, 0.0873], ["Si", 0.2538, 0.754, 0.088], ["Si", 0.495, 0.0045, 0.0869], ["Si", 0.7496, 0.2523, 0.0851], ["Si", 0.4971, 0.506, 0.087], ["Si", 0.7553, 0.7478, 0.0884], ["Ge", 0.1329, 0.3852, 0.0431], ["Si", 0.3905, 0.1328, 0.0381], ["Ge", 0.1295, 0.8817, 0.0457], ["Si", 0.3933, 0.65, 0.0452], ["Ge", 0.6136, 0.3755, 0.043], ["Si", 0.8792, 0.1371, 0.0409], ["Ge", 0.6351, 0.8842, 0.0499], ["Si", 0.8768, 0.6231, 0.0452], ["Si", 0.0201, 0.2535, 0.9996], ["Ge", 0.228, 0.0312, 0.9993], ["Si", 0.0001, 0.6901, 0.9913], ["Ge", 0.2448, 0.5502, 0.005], ["Si", 0.5051, 0.2675, 0.9903], ["Ge", 0.7086, 0.0431, 0.0053], ["Si", 0.5354, 0.7606, 0.0013], ["Ge", 0.7214, 0.5287, 0.0018], ["O", 0.1207, 0.1205, 0.4423], ["O", 0.5175, 0.7534, 0.7853], ["Si", 0.9473, 0.1054, 0.8949], ["Al", 0.9126, 0.449, 0.9315], ["O", 0.7322, 0.9302, 0.9554], ["O", 0.122, 0.7342, 0.8892], ["O", 0.0985, 0.5525, 0.8143], ["O", 0.9435, 0.8581, 0.6544], ["Al", 0.7584, 0.1048, 0.5204], ["O", 0.4619, 0.3829, 0.6606], ["O", 0.1373, 0.0528, 0.5325], ["O", 0.3464, 0.004, 0.6944], ["O", 0.7991, 0.9409, 0.5274], ["O", 0.5678, 0.8508, 0.6985], ["Al", 0.4026, 0.8472, 0.8093], ["O", 0.2895, 0.2428, 0.4762], ["Al", 0.6871, 0.1941, 0.9123], ["Al", 0.8823, 0.8428, 0.4927], ["O", 0.9088, 0.012, 0.7784], ["Al", 0.6634, 0.4907, 0.9003], ["O", 0.8391, 0.1552, 0.9245], ["O", 0.7069, 0.3116, 0.691], ["Al", 0.9013, 0.4849, 0.6834], ["Al", 0.288, 0.9216, 0.6526], ["Al", 0.0776, 0.3015, 0.7174], ["O", 0.9571, 0.5181, 0.8797], ["O", 0.3333, 0.1381, 0.8896], ["O", 0.6552, 0.5039, 0.5672], ["Al", 0.9854, 0.004, 0.534], ["O", 0.9512, 0.9822, 0.4734], ["O", 0.8165, 0.4887, 0.7307], ["O", 0.1089, 0.1605, 0.6929], ["O", 0.7172, 0.7106, 0.7451], ["O", 0.5054, 0.8463, 0.9604], ["Al", 0.6225, 0.842, 0.7529], ["Al", 0.9019, 0.6888, 0.6414], ["O", 0.2674, 0.752, 0.8243], ["Al", 0.5065, 0.9777, 0.6701], ["O", 0.4602, 0.9628, 0.8377], ["O", 0.2796, 0.7065, 0.4815], ["Al", 0.77, 0.0914, 0.7596], ["O", 0.976, 0.3336, 0.96], ["Al", 0.086, 0.1386, 0.6396], ["O", 0.6862, 0.5975, 0.8625], ["O", 0.2084, 0.9493, 0.8665], ["O", 0.856, 0.5281, 0.6328], ["O", 0.0196, 0.7045, 0.6009], ["O", 0.7413, 0.9532, 0.614], ["O", 0.5226, 0.4902, 0.924], ["Si", 0.2189, 0.0515, 0.9029], ["O", 0.8664, 0.3673, 0.4446], ["Al", 0.4295, 0.5339, 0.6677], ["O", 0.6092, 0.7783, 0.5627], ["O", 0.4988, 0.0646, 0.4768], ["O", 0.39, 0.3435, 0.9715], ["Si", 0.1552, 0.8212, 0.8512], ["O", 0.1711, 0.5744, 0.5384], ["O", 0.3325, 0.9022, 0.7651], ["O", 0.6071, 0.2541, 0.9548], ["O", 0.0185, 0.6037, 0.6831], ["Si", 0.7656, 0.5872, 0.7653], ["Si", 0.6006, 0.9139, 0.9276], ["O", 0.4391, 0.2314, 0.8286], ["O", 0.9647, 0.8198, 0.9719], ["Si", 0.8798, 0.9659, 0.6255], ["Al", 0.5614, 0.6422, 0.5823], ["Si", 0.2808, 0.0136, 0.7402], ["O", 0.5159, 0.6013, 0.7106], ["O", 0.6211, 0.0673, 0.5483], ["Al", 0.5289, 0.4457, 0.5336], ["Al", 0.5481, 0.2711, 0.6827], ["O", 0.9229, 0.3726, 0.8182], ["O", 0.744, 0.3519, 0.8851], ["O", 0.2496, 0.9852, 0.947], ["Al", 0.1038, 0.7197, 0.5524], ["O", 0.1034, 0.3098, 0.5279], ["Al", 0.325, 0.5898, 0.514], ["Al", 0.2124, 0.1949, 0.5213], ["O", 0.0859, 0.2505, 0.6043], ["O", 0.2025, 0.8344, 0.5764], ["O", 0.5199, 0.2941, 0.5312], ["Si", 0.3865, 0.4464, 0.9324], ["Al", 0.6105, 0.704, 0.6776], ["Al", 0.3068, 0.2736, 0.8595], ["O", 0.9911, 0.5878, 0.9525], ["O", 0.98, 0.9484, 0.5872], ["O", 0.6417, 0.5013, 0.7758], ["O", 0.0924, 0.132, 0.9039], ["O", 0.9204, 0.1709, 0.8484], ["O", 0.1763, 0.6751, 0.7394], ["Al", 0.7386, 0.7447, 0.8612], ["O", 0.823, 0.2939, 0.6101], ["Al", 0.2282, 0.6168, 0.7919], ["Al", 0.0986, 0.8133, 0.7216], ["O", 0.1321, 0.9725, 0.7364], ["Al", 0.0559, 0.4608, 0.5229], ["O", 0.7927, 0.744, 0.4689], ["O", 0.4241, 0.919, 0.6264], ["Al", 0.0037, 0.0823, 0.7352], ["Si", 0.9649, 0.5106, 0.8269], ["Al", 0.43, 0.2271, 0.7752], ["Al", 0.6722, 0.9186, 0.5659], ["Al", 0.2463, 0.9927, 0.5687], ["O", 0.7457, 0.2448, 0.7817], ["Al", 0.5019, 0.5976, 0.7661], ["O", 0.8574, 0.7409, 0.9004], ["O", 0.8005, 0.8232, 0.8165], ["O", 0.952, 0.3361, 0.6846], ["O", 0.7354, 0.1838, 0.4749], ["O", 0.5305, 0.2936, 0.7409], ["Al", 0.0827, 0.8467, 0.6196], ["Si", 0.1601, 0.5687, 0.7014], ["Al", 0.9936, 0.6622, 0.9028], ["O", 0.1695, 0.823, 0.6689], ["Al", 0.0322, 0.2521, 0.8166], ["O", 0.6169, 0.6135, 0.4442], ["Al", 0.4998, 0.0946, 0.8619], ["O", 0.9229, 0.0992, 0.6421], ["Si", 0.9213, 0.8641, 0.7916], ["O", 0.4354, 0.5706, 0.5544], ["O", 0.5622, 0.1211, 0.6701], ["O", 0.2939, 0.5478, 0.9524], ["Al", 0.8683, 0.8721, 0.9321], ["O", 0.5612, 0.0516, 0.9152], ["O", 0.0364, 0.2194, 0.7631], ["O", 0.9016, 0.1472, 0.5421], ["O", 0.142, 0.6845, 0.0048], ["O", 0.37, 0.8886, 0.4438], ["O", 0.3076, 0.1476, 0.7572], ["O", 0.5197, 0.6368, 0.6352], ["O", 0.1458, 0.4396, 0.7248], ["O", 0.326, 0.3967, 0.8908], ["O", 0.3432, 0.112, 0.5492], ["O", 0.6366, 0.8359, 0.8883], ["O", 0.0215, 0.5237, 0.4747], ["O", 0.174, 0.2755, 0.8331], ["Al", 0.49, 0.1414, 0.5252], ["O", 0.9236, 0.4317, 0.5547], ["O", 0.766, 0.4944, 0.9477], ["O", 0.1859, 0.0171, 0.6226], ["Al", 0.7972, 0.4446, 0.5905], ["O", 0.012, 0.8088, 0.5203], ["O", 0.9579, 0.8042, 0.7465], ["Al", 0.964, 0.2751, 0.5711], ["O", 0.4431, 0.4977, 0.4826], ["O", 0.7551, 0.713, 0.6586], ["Al", 0.8344, 0.2305, 0.6659], ["O", 0.9362, 0.9615, 0.895], ["O", 0.1147, 0.1445, 0.9899], ["O", 0.6299, 0.6555, 0.987], ["O", 0.6565, 0.1622, 0.8577], ["Al", 0.7769, 0.2631, 0.8379], ["O", 0.8655, 0.5951, 0.8025], ["O", 0.8544, 0.1234, 0.7134], ["O", 0.0432, 0.8436, 0.8198], ["O", 0.364, 0.5439, 0.7833], ["O", 0.6515, 0.9928, 0.7627], ["Al", 0.6872, 0.3588, 0.7454], ["O", 0.2733, 0.5712, 0.6705]]}, "structure_after_r2scan": {"lattice_angstrom": [[10.99, 0.0, 0.0], [0.0, 10.99, 0.0], [0.0, 0.0, 31.935]], "sites_fractional": [["Si", 0.014, 0.0201, 0.4277], ["Si", 0.2276, 0.2168, 0.4292], ["Si", 0.9625, 0.4701, 0.4299], ["Si", 0.2832, 0.7646, 0.4331], ["Si", 0.465, 0.9917, 0.4319], ["Si", 0.7698, 0.2537, 0.4309], ["Si", 0.5025, 0.5171, 0.4319], ["Si", 0.7175, 0.7076, 0.4253], ["Ge", 0.119, 0.3704, 0.3908], ["Si", 0.3675, 0.1207, 0.3849], ["Ge", 0.1182, 0.8584, 0.393], ["Si", 0.3752, 0.627, 0.3865], ["Ge", 0.6105, 0.3592, 0.3937], ["Si", 0.8763, 0.1255, 0.385], ["Ge", 0.6164, 0.8751, 0.3925], ["Si", 0.8662, 0.6122, 0.3851], ["Si", 0.0006, 0.2496, 0.3431], ["Ge", 0.2413, 0.9902, 0.3443], ["Si", 0.994, 0.7425, 0.3451], ["Ge", 0.2465, 0.498, 0.3453], ["Si", 0.494, 0.245, 0.3442], ["Ge", 0.7463, 0.9959, 0.3451], ["Si", 0.5002, 0.7512, 0.3441], ["Ge", 0.7379, 0.4868, 0.3441], ["Si", 0.1236, 0.1264, 0.3011], ["Si", 0.3764, 0.3736, 0.3011], ["Si", 0.1236, 0.6264, 0.3011], ["Si", 0.3764, 0.8736, 0.3011], ["Si", 0.6236, 0.1264, 0.3011], ["Si", 0.8764, 0.3736, 0.3011], ["Si", 0.6236, 0.6264, 0.3011], ["Si", 0.8764, 0.8736, 0.3011], ["Si", 0.9986, 0.0014, 0.2591], ["Si", 0.2514, 0.2486, 0.2591], ["Si", 0.9986, 0.5014, 0.2591], ["Si", 0.2514, 0.7486, 0.2591], ["Si", 0.4986, 0.0014, 0.2591], ["Si", 0.7514, 0.2486, 0.2591], ["Si", 0.4986, 0.5014, 0.2591], ["Si", 0.7514, 0.7486, 0.2591], ["Ge", 0.1236, 0.3736, 0.216], ["Si", 0.3764, 0.1264, 0.216], ["Ge", 0.1236, 0.8736, 0.216], ["Si", 0.3764, 0.6264, 0.216], ["Ge", 0.6236, 0.3736, 0.216], ["Si", 0.8764, 0.1264, 0.216], ["Ge", 0.6236, 0.8736, 0.216], ["Si", 0.8764, 0.6264, 0.216], ["Si", 0.9986, 0.2486, 0.1721], ["Ge", 0.2514, 0.0014, 0.1721], ["Si", 0.9986, 0.7486, 0.1721], ["Ge", 0.2514, 0.5014, 0.1721], ["Si", 0.4986, 0.2486, 0.1721], ["Ge", 0.7514, 0.0014, 0.1721], ["Si", 0.4986, 0.7486, 0.1721], ["Ge", 0.7514, 0.5014, 0.1721], ["Si", 0.1236, 0.1264, 0.1291], ["Si", 0.3764, 0.3736, 0.1291], ["Si", 0.1236, 0.6264, 0.1291], ["Si", 0.3764, 0.8736, 0.1291], ["Si", 0.6236, 0.1264, 0.1291], ["Si", 0.8764, 0.3736, 0.1291], ["Si", 0.6236, 0.6264, 0.1291], ["Si", 0.8764, 0.8736, 0.1291], ["Si", 0.9922, 0.0041, 0.0851], ["Si", 0.2567, 0.2515, 0.0837], ["Si", 0.0003, 0.4984, 0.0869], ["Si", 0.2575, 0.7488, 0.088], ["Si", 0.4959, 0.0034, 0.0863], ["Si", 0.7514, 0.251, 0.0852], ["Si", 0.4995, 0.5037, 0.0865], ["Si", 0.7539, 0.7487, 0.0883], ["Ge", 0.1318, 0.386, 0.0417], ["Si", 0.3903, 0.1343, 0.0374], ["Ge", 0.1429, 0.888, 0.0475], ["Si", 0.3965, 0.6478, 0.0442], ["Ge", 0.6168, 0.3735, 0.0419], ["Si", 0.8785, 0.1337, 0.0402], ["Ge", 0.6385, 0.8861, 0.0488], ["Si", 0.8749, 0.6226, 0.0454], ["Si", 0.018, 0.2521, 0.999], ["Ge", 0.2288, 0.0352, 0.9976], ["Si", 0.998, 0.688, 0.9914], ["Ge", 0.2448, 0.552, 0.0049], ["Si", 0.5046, 0.2677, 0.9897], ["Ge", 0.7033, 0.0512, 0.0048], ["Si", 0.5379, 0.7607, 0.001], ["Ge", 0.7217, 0.5293, 0.0014], ["O", 0.1193, 0.1172, 0.4418], ["O", 0.5111, 0.75, 0.7826], ["Si", 0.9452, 0.1024, 0.8935], ["Al", 0.9105, 0.4476, 0.9312], ["O", 0.7321, 0.9286, 0.9547], ["O", 0.1205, 0.7292, 0.8871], ["O", 0.0953, 0.5491, 0.8128], ["O", 0.9361, 0.8516, 0.6525], ["Al", 0.7509, 0.1009, 0.5183], ["O", 0.459, 0.379, 0.6588], ["O", 0.1276, 0.0479, 0.5318], ["O", 0.3405, 0.9955, 0.6928], ["O", 0.7968, 0.9375, 0.5261], ["O", 0.5617, 0.8456, 0.6962], ["Al", 0.4007, 0.8453, 0.8083], ["O", 0.2833, 0.2436, 0.4754], ["Al", 0.683, 0.1918, 0.9114], ["Al", 0.88, 0.837, 0.4914], ["O", 0.9057, 0.0075, 0.7771], ["Al", 0.6603, 0.4888, 0.8995], ["O", 0.8359, 0.1525, 0.9225], ["O", 0.7022, 0.3057, 0.6899], ["Al", 0.8971, 0.4793, 0.6823], ["Al", 0.2814, 0.9145, 0.6507], ["Al", 0.0733, 0.2959, 0.7158], ["O", 0.9546, 0.5161, 0.8789], ["O", 0.3317, 0.1333, 0.8883], ["O", 0.6502, 0.4983, 0.5655], ["Al", 0.9747, 0.0023, 0.533], ["O", 0.9491, 0.9774, 0.4725], ["O", 0.8111, 0.4845, 0.7292], ["O", 0.1031, 0.1551, 0.6911], ["O", 0.7139, 0.7075, 0.7441], ["O", 0.5056, 0.8452, 0.9599], ["Al", 0.6174, 0.8374, 0.7504], ["Al", 0.8951, 0.683, 0.6395], ["O", 0.2658, 0.7486, 0.8223], ["Al", 0.4995, 0.9729, 0.6683], ["O", 0.4604, 0.9592, 0.8368], ["O", 0.2741, 0.6987, 0.4787], ["Al", 0.7667, 0.0869, 0.7587], ["O", 0.973, 0.3303, 0.9589], ["Al", 0.0805, 0.133, 0.638], ["O", 0.6854, 0.596, 0.8616], ["O", 0.2074, 0.9454, 0.8652], ["O", 0.8513, 0.5222, 0.6317], ["O", 0.013, 0.6978, 0.5992], ["O", 0.7344, 0.9494, 0.6122], ["O", 0.5166, 0.4933, 0.9213], ["Si", 0.2164, 0.0479, 0.9016], ["O", 0.861, 0.3665, 0.4431], ["Al", 0.4243, 0.5292, 0.666], ["O", 0.606, 0.7722, 0.5608], ["O", 0.4931, 0.0619, 0.4746], ["O", 0.3898, 0.3481, 0.9721], ["Si", 0.1544, 0.8175, 0.8497], ["O", 0.1681, 0.5666, 0.5368], ["O", 0.3298, 0.9062, 0.7653], ["O", 0.5978, 0.2591, 0.9509], ["O", 0.0143, 0.5973, 0.6819], ["Si", 0.7616, 0.5834, 0.7641], ["Si", 0.6016, 0.9126, 0.9274], ["O", 0.4341, 0.2279, 0.8271], ["O", 0.9642, 0.8182, 0.9719], ["Si", 0.8729, 0.9602, 0.6241], ["Al", 0.5558, 0.6367, 0.5802], ["Si", 0.2761, 0.0122, 0.7385], ["O", 0.5113, 0.5974, 0.7085], ["O", 0.6142, 0.0602, 0.5456], ["Al", 0.5242, 0.4402, 0.5316], ["Al", 0.5433, 0.2666, 0.6815], ["O", 0.9219, 0.3687, 0.8173], ["O", 0.7408, 0.351, 0.8833], ["O", 0.2451, 0.9816, 0.9458], ["Al", 0.0991, 0.7113, 0.551], ["O", 0.0935, 0.3025, 0.5259], ["Al", 0.3204, 0.5831, 0.5112], ["Al", 0.2039, 0.1884, 0.519], ["O", 0.0798, 0.2438, 0.6025], ["O", 0.1957, 0.8284, 0.5749], ["O", 0.515, 0.2885, 0.5298], ["Si", 0.3826, 0.4466, 0.9321], ["Al", 0.6031, 0.6995, 0.6748], ["Al", 0.3033, 0.2697, 0.859], ["O", 0.9907, 0.5853, 0.9524], ["O", 0.9719, 0.9415, 0.5855], ["O", 0.6369, 0.4981, 0.7742], ["O", 0.0909, 0.1299, 0.9016], ["O", 0.9179, 0.1662, 0.8468], ["O", 0.1726, 0.6703, 0.7379], ["Al", 0.7382, 0.7427, 0.8614], ["O", 0.8179, 0.2889, 0.609], ["Al", 0.2254, 0.6126, 0.7906], ["Al", 0.0945, 0.8085, 0.7205], ["O", 0.1283, 0.9682, 0.7348], ["Al", 0.0499, 0.4548, 0.5212], ["O", 0.7858, 0.7427, 0.4678], ["O", 0.4177, 0.9134, 0.6246], ["Al", 0.9994, 0.0777, 0.7338], ["Si", 0.9622, 0.507, 0.8262], ["Al", 0.4214, 0.229, 0.7739], ["Al", 0.6671, 0.9134, 0.5638], ["Al", 0.238, 0.987, 0.5669], ["O", 0.7433, 0.241, 0.7806], ["Al", 0.4975, 0.5934, 0.7642], ["O", 0.8573, 0.7391, 0.9005], ["O", 0.802, 0.8185, 0.8167], ["O", 0.9472, 0.3307, 0.6832], ["O", 0.7319, 0.1806, 0.4728], ["O", 0.5255, 0.2911, 0.7397], ["Al", 0.0754, 0.8402, 0.6177], ["Si", 0.1557, 0.5634, 0.7], ["Al", 0.9928, 0.6595, 0.9026], ["O", 0.1622, 0.8175, 0.6673], ["Al", 0.0304, 0.2477, 0.8153], ["O", 0.6148, 0.6102, 0.4421], ["Al", 0.4983, 0.0912, 0.861], ["O", 0.9174, 0.0931, 0.6405], ["Si", 0.9197, 0.8603, 0.7906], ["O", 0.4308, 0.5651, 0.5518], ["O", 0.5538, 0.1166, 0.6685], ["O", 0.2885, 0.5483, 0.9515], ["Al", 0.8681, 0.8709, 0.9322], ["O", 0.5613, 0.0497, 0.9142], ["O", 0.0325, 0.2148, 0.7617], ["O", 0.8923, 0.1444, 0.5409], ["O", 0.1402, 0.6862, 0.0051], ["O", 0.3661, 0.8843, 0.4426], ["O", 0.3026, 0.1491, 0.7532], ["O", 0.5119, 0.632, 0.6328], ["O", 0.1437, 0.4331, 0.7228], ["O", 0.3202, 0.39, 0.8916], ["O", 0.3353, 0.1043, 0.5465], ["O", 0.636, 0.8348, 0.8877], ["O", 0.0174, 0.5196, 0.4733], ["O", 0.1739, 0.271, 0.8305], ["Al", 0.4826, 0.1362, 0.5231], ["O", 0.9176, 0.4273, 0.5534], ["O", 0.7634, 0.4923, 0.9468], ["O", 0.1791, 0.0105, 0.6208], ["Al", 0.7917, 0.4389, 0.5893], ["O", 0.0067, 0.7964, 0.5186], ["O", 0.9543, 0.7999, 0.7454], ["Al", 0.9587, 0.2708, 0.5693], ["O", 0.4412, 0.4925, 0.4801], ["O", 0.7473, 0.7078, 0.6556], ["Al", 0.8295, 0.2251, 0.6648], ["O", 0.9366, 0.9582, 0.8945], ["O", 0.1124, 0.1439, 0.9872], ["O", 0.6309, 0.6553, 0.9855], ["O", 0.6525, 0.1609, 0.8563], ["Al", 0.7741, 0.2602, 0.8371], ["O", 0.8629, 0.5892, 0.8008], ["O", 0.8501, 0.1185, 0.7122], ["O", 0.0443, 0.8418, 0.8176], ["O", 0.3598, 0.5382, 0.7808], ["O", 0.6497, 0.9868, 0.7603], ["Al", 0.683, 0.3543, 0.7443], ["O", 0.2688, 0.5672, 0.669]]}, "definitions": "The barrier for holes is the channel's valence edge less the insulator's, and that for electrons is the insulator's conduction edge less the channel's. By our own rule, the glass's valence edge passes over one filled level for every 20 anions, which in oxides usually puts it 0.2 to 0.7 eV under the highest, and with nitrogen can put it further. Its conduction edge passes over up to as many empty levels that are spread over fewer than ten atoms.", "notes_on_the_results": {"why_null": "On silicon, melts by this potential put the conduction edges of Al₂O₃, AlN and ZrO₂ 0.9 to 1.7 eV below those from internal photoemission. Si₃Ge wasn't compared, but its faces are mostly silicon, so its barriers are left null too where the cations are mostly Al or mostly Zr."}, "run_times": ["r²SCAN and HSE06 on the channel's crystal in our DFT code (8 atoms): 120 s on 16 vCPUs (Intel Xeon).", "melt, quench and vibrations of the glass with PET-MAD, 6 runs (117 atoms): 1,820 to 1,961 s each on 4 vCPUs (AMD EPYC).", "r²SCAN relaxation of the glass in our DFT code, 6 runs (117 atoms): 81 to 266 s each on 16 vCPUs (AMD EPYC).", "levels of the glass in our DFT code, once with HSE06 and twice with dielectric-dependent PBE0, 6 runs (117 atoms): 115 to 319 s each on 16 vCPUs (AMD EPYC).", "melt and quench of the insulator on the channel with PET-MAD, 10 runs (247 atoms): 1,087 to 2,044 s each on 16 vCPUs (AMD EPYC, Intel Xeon).", "r²SCAN relaxation of the stack in our DFT code, 10 runs (247 atoms): 104 to 274 s each on 16 vCPUs (AMD EPYC, Intel Xeon)."]}